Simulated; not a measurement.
{"series": "Responses to fields and strains: Hf0.5Zr0.5O2 with 2 X on cation sites and 1 anion vacancy, in a cell of 32 formula units, as a (001) film at -3% strain", "what_changes": "the element X", "about": "These values are gathered from the members' own records, and the series may have further members that aren't given here. A pair of members is compared in the methods that have both. The methods disagree on it if two put it in opposite orders, each by more than any stated margin, and it's otherwise too close to tell if one is within that margin. Signs are counted likewise. A percentage is null where the mean size is within the margin. Agreement between methods doesn't show that they're right.", "quantities": [{"quantity": "the polar phase's static permittivity normal to the film", "methods_and_checks": ["DFT, for one domain at 0 K, from structures that the learned potential PET-MAD proposed. Each functional has its own relaxations. Against measurements, the static permittivity of stress-free cells in r²SCAN+rVV10 had errors of −31 to +145% (8 values) in HfO2 and its alloys and −11 to +27% (6 values) in ZrO2 and its alloys."], "members": [{"member": "Al", "r²SCAN+rVV10": 27.1, "r²SCAN": 28.1, "PBEsol": 28.0, "LDA": 27.3}, {"member": "Y", "r²SCAN+rVV10": 24.5, "r²SCAN": 24.7, "PBEsol": 25.3, "LDA": 24.9}, {"member": "La", "r²SCAN+rVV10": 25.3, "r²SCAN": 25.6, "PBEsol": 26.2, "LDA": 25.9}, {"member": "Gd", "r²SCAN+rVV10": 25.3, "r²SCAN": 25.3, "PBEsol": 25.8, "LDA": 25.3}, {"member": "Ga", "r²SCAN+rVV10": 27.2, "r²SCAN": 27.6, "PBEsol": 29.1, "LDA": 27.2}, {"member": "Sc", "r²SCAN+rVV10": 24.0, "r²SCAN": 24.2, "PBEsol": 24.8, "LDA": 24.2}], "agreement": {"margin": 0.3, "all methods": {"on_each_member's_sign": {"agree": 6, "disagree": 0}, "on_each_pair's_order": {"agree": 13, "disagree": 1, "too_close_to_tell": 1}}, "r²SCAN against r²SCAN+rVV10": {"on_each_member's_sign": {"agree": 6, "disagree": 0}, "on_each_pair's_order": {"agree": 13, "disagree": 0, "too_close_to_tell": 2}, "mean_difference": 0.35, "mean_absolute_difference_as_percent_of_the_mean_size": 1.4, "mean_absolute_difference_in_changes_between_members_as_percent_of_their_mean_size": 23.9}, "PBEsol against r²SCAN+rVV10": {"on_each_member's_sign": {"agree": 6, "disagree": 0}, "on_each_pair's_order": {"agree": 13, "disagree": 0, "too_close_to_tell": 2}, "mean_difference": 0.967, "mean_absolute_difference_as_percent_of_the_mean_size": 3.8, "mean_absolute_difference_in_changes_between_members_as_percent_of_their_mean_size": 31.1}, "LDA against r²SCAN+rVV10": {"on_each_member's_sign": {"agree": 6, "disagree": 0}, "on_each_pair's_order": {"agree": 13, "disagree": 0, "too_close_to_tell": 2}, "mean_difference": 0.233, "mean_absolute_difference_as_percent_of_the_mean_size": 0.9, "mean_absolute_difference_in_changes_between_members_as_percent_of_their_mean_size": 17.6}}}, {"quantity": "the polar phase's e33, in C/m²", "methods_and_checks": ["DFT, for one domain at 0 K, from structures that the learned potential PET-MAD proposed. Each functional has its own relaxations. Signs are for an axis along the polarisation, as counted from the fluorite structure. This quantity wasn't checked against measurements in HfO2 or ZrO2."], "members": [{"member": "Al", "r²SCAN+rVV10": -0.21, "r²SCAN": -0.14, "PBEsol": -0.07, "LDA": -0.25}, {"member": "Y", "r²SCAN+rVV10": -0.63, "r²SCAN": -0.38, "PBEsol": -0.51, "LDA": -0.79}, {"member": "La", "r²SCAN+rVV10": -0.48, "r²SCAN": -0.22, "PBEsol": -0.42, "LDA": -0.77}, {"member": "Gd", "r²SCAN+rVV10": -0.82, "r²SCAN": -0.53, "PBEsol": -0.66, "LDA": -0.98}, {"member": "Ga", "r²SCAN+rVV10": -0.02, "r²SCAN": 0.11, "PBEsol": 0.13, "LDA": -0.23}, {"member": "Sc", "r²SCAN+rVV10": -0.34, "r²SCAN": -0.15, "PBEsol": -0.28, "LDA": -0.49}], "agreement": {"margin": 0.015, "all methods": {"on_each_member's_sign": {"agree": 5, "disagree": 1}, "on_each_pair's_order": {"agree": 14, "disagree": 0, "too_close_to_tell": 1}}, "r²SCAN against r²SCAN+rVV10": {"on_each_member's_sign": {"agree": 5, "disagree": 1}, "on_each_pair's_order": {"agree": 14, "disagree": 0, "too_close_to_tell": 1}, "mean_difference": 0.198, "mean_absolute_difference_as_percent_of_the_mean_size": 47.6, "mean_absolute_difference_in_changes_between_members_as_percent_of_their_mean_size": 28.7}, "PBEsol against r²SCAN+rVV10": {"on_each_member's_sign": {"agree": 5, "disagree": 1}, "on_each_pair's_order": {"agree": 15, "disagree": 0}, "mean_difference": 0.115, "mean_absolute_difference_as_percent_of_the_mean_size": 27.6, "mean_absolute_difference_in_changes_between_members_as_percent_of_their_mean_size": 14.6}, "LDA against r²SCAN+rVV10": {"on_each_member's_sign": {"agree": 6, "disagree": 0}, "on_each_pair's_order": {"agree": 15, "disagree": 0}, "mean_difference": -0.168, "mean_absolute_difference_as_percent_of_the_mean_size": 40.4, "mean_absolute_difference_in_changes_between_members_as_percent_of_their_mean_size": 26.5}}}, {"quantity": "the polar phase's d33 with its plane clamped, in pm/V", "methods_and_checks": ["DFT, for one domain at 0 K, from structures that the learned potential PET-MAD proposed. Each functional has its own relaxations. Signs are for an axis along the polarisation, as counted from the fluorite structure. This quantity wasn't checked against measurements in HfO2 or ZrO2."], "members": [{"member": "Al", "r²SCAN+rVV10": -0.51, "r²SCAN": -0.42, "PBEsol": -0.2, "LDA": -0.57}, {"member": "Y", "r²SCAN+rVV10": -1.55, "r²SCAN": -0.95, "PBEsol": -1.29, "LDA": -1.89}, {"member": "La", "r²SCAN+rVV10": -1.26, "r²SCAN": -0.59, "PBEsol": -1.15, "LDA": -2.0}, {"member": "Gd", "r²SCAN+rVV10": -2.13, "r²SCAN": -1.37, "PBEsol": -1.72, "LDA": -2.45}, {"member": "Ga", "r²SCAN+rVV10": -0.06, "r²SCAN": 0.26, "PBEsol": 0.31, "LDA": -0.52}, {"member": "Sc", "r²SCAN+rVV10": -0.79, "r²SCAN": -0.34, "PBEsol": -0.68, "LDA": -1.1}], "agreement": {"margin": 0.05, "all methods": {"on_each_member's_sign": {"agree": 5, "disagree": 1}, "on_each_pair's_order": {"agree": 12, "disagree": 2, "too_close_to_tell": 1}}, "r²SCAN against r²SCAN+rVV10": {"on_each_member's_sign": {"agree": 5, "disagree": 1}, "on_each_pair's_order": {"agree": 14, "disagree": 1}, "mean_difference": 0.482, "mean_absolute_difference_as_percent_of_the_mean_size": 45.9, "mean_absolute_difference_in_changes_between_members_as_percent_of_their_mean_size": 32.6}, "PBEsol against r²SCAN+rVV10": {"on_each_member's_sign": {"agree": 5, "disagree": 1}, "on_each_pair's_order": {"agree": 15, "disagree": 0}, "mean_difference": 0.262, "mean_absolute_difference_as_percent_of_the_mean_size": 24.9, "mean_absolute_difference_in_changes_between_members_as_percent_of_their_mean_size": 16.7}, "LDA against r²SCAN+rVV10": {"on_each_member's_sign": {"agree": 6, "disagree": 0}, "on_each_pair's_order": {"agree": 13, "disagree": 1, "too_close_to_tell": 1}, "mean_difference": -0.372, "mean_absolute_difference_as_percent_of_the_mean_size": 35.4, "mean_absolute_difference_in_changes_between_members_as_percent_of_their_mean_size": 27.8}}}, {"quantity": "the tetragonal phase's static permittivity normal to the film, with its fourfold axis along the film's normal", "methods_and_checks": ["DFT, for one domain at 0 K, from structures that the learned potential PET-MAD proposed. Each functional has its own relaxations. Against measurements, the static permittivity of stress-free cells in r²SCAN+rVV10 had errors of −31 to +145% (8 values) in HfO2 and its alloys and −11 to +27% (6 values) in ZrO2 and its alloys."], "members": [{"member": "Al", "note": "In r²SCAN+rVV10, r²SCAN and PBEsol the tetragonal cell has distorted with the cell's own period, and only 34 to 65% of the Hf and Zr that could have eight bonds keep them. That can halve its permittivity. The other methods are in a less distorted form.", "r²SCAN+rVV10": 18.1, "r²SCAN": 18.2, "PBEsol": 19.3, "LDA": 19.1}, {"member": "Y", "r²SCAN+rVV10": 19.3, "r²SCAN": 19.4, "PBEsol": 20.7, "LDA": 20.9}, {"member": "La", "note": "In every method the tetragonal cell has distorted with the cell's own period, and only 65% of the Hf and Zr that could have eight bonds keep them. That can halve its permittivity.", "r²SCAN+rVV10": 20.6, "PBEsol": 22.9, "LDA": 21.7}, {"member": "Gd", "r²SCAN+rVV10": 20.4, "r²SCAN": 20.3, "PBEsol": 22.0, "LDA": 22.5}, {"member": "Ga", "note": "In r²SCAN the tetragonal cell has distorted with the cell's own period, and only 50% of the Hf and Zr that could have eight bonds keep them. That can halve its permittivity. The other methods are in a less distorted form.", "r²SCAN+rVV10": 17.7, "r²SCAN": 17.9, "PBEsol": 18.9, "LDA": 19.0}, {"member": "Sc", "r²SCAN+rVV10": 18.3, "r²SCAN": 18.3, "PBEsol": 19.7, "LDA": 19.9}], "agreement": {"margin": 0.2, "all methods": {"on_each_member's_sign": {"agree": 6, "disagree": 0}, "on_each_pair's_order": {"agree": 12, "disagree": 1, "too_close_to_tell": 2}}, "PBEsol against r²SCAN+rVV10": {"on_each_member's_sign": {"agree": 6, "disagree": 0}, "on_each_pair's_order": {"agree": 13, "disagree": 0, "too_close_to_tell": 2}, "mean_difference": 1.52, "mean_absolute_difference_as_percent_of_the_mean_size": 8.0, "mean_absolute_difference_in_changes_between_members_as_percent_of_their_mean_size": 29.9}, "LDA against r²SCAN+rVV10": {"on_each_member's_sign": {"agree": 6, "disagree": 0}, "on_each_pair's_order": {"agree": 12, "disagree": 0, "too_close_to_tell": 3}, "mean_difference": 1.45, "mean_absolute_difference_as_percent_of_the_mean_size": 7.6, "mean_absolute_difference_in_changes_between_members_as_percent_of_their_mean_size": 32.6}, "r²SCAN against r²SCAN+rVV10": {"on_each_member's_sign": {"agree": 5, "disagree": 0}, "on_each_pair's_order": {"agree": 9, "disagree": 0, "too_close_to_tell": 1}, "mean_difference": 0.06, "mean_absolute_difference_as_percent_of_the_mean_size": 0.5, "mean_absolute_difference_in_changes_between_members_as_percent_of_their_mean_size": 10.6}}}, {"quantity": "the monoclinic phase's static permittivity normal to the film, with its long axis (when stress-free) along the film's normal and its twofold axis in the film's plane", "methods_and_checks": ["DFT, for one domain at 0 K, from structures that the learned potential PET-MAD proposed. Each functional has its own relaxations. Against measurements, the static permittivity of stress-free cells in r²SCAN+rVV10 had errors of −31 to +145% (8 values) in HfO2 and its alloys and −11 to +27% (6 values) in ZrO2 and its alloys."], "members": [{"member": "Al", "r²SCAN+rVV10": 15.2, "r²SCAN": 15.4, "PBEsol": 15.8, "LDA": 15.1}, {"member": "Y", "r²SCAN+rVV10": 15.1, "r²SCAN": 15.4, "PBEsol": 15.7, "LDA": 15.0}, {"member": "La", "r²SCAN+rVV10": 16.5, "r²SCAN": 16.5, "PBEsol": 16.8, "LDA": 16.1}, {"member": "Gd", "r²SCAN+rVV10": 15.2, "r²SCAN": 15.5, "PBEsol": 15.8, "LDA": 15.1}, {"member": "Ga", "r²SCAN+rVV10": 15.5, "r²SCAN": 15.6, "PBEsol": 16.0, "LDA": 15.3}, {"member": "Sc", "r²SCAN+rVV10": 15.1, "r²SCAN": 15.4, "PBEsol": 15.7, "LDA": 15.0}], "agreement": {"margin": 0.2, "all methods": {"on_each_member's_sign": {"agree": 6, "disagree": 0}, "on_each_pair's_order": {"agree": 5, "disagree": 0, "too_close_to_tell": 10}}, "r²SCAN against r²SCAN+rVV10": {"on_each_member's_sign": {"agree": 6, "disagree": 0}, "on_each_pair's_order": {"agree": 5, "disagree": 0, "too_close_to_tell": 10}, "mean_difference": 0.2, "mean_absolute_difference_as_percent_of_the_mean_size": 1.3, "mean_absolute_difference_in_changes_between_members_as_percent_of_their_mean_size": 26.8}, "PBEsol against r²SCAN+rVV10": {"on_each_member's_sign": {"agree": 6, "disagree": 0}, "on_each_pair's_order": {"agree": 7, "disagree": 0, "too_close_to_tell": 8}, "mean_difference": 0.533, "mean_absolute_difference_as_percent_of_the_mean_size": 3.5, "mean_absolute_difference_in_changes_between_members_as_percent_of_their_mean_size": 22.0}, "LDA against r²SCAN+rVV10": {"on_each_member's_sign": {"agree": 6, "disagree": 0}, "on_each_pair's_order": {"agree": 7, "disagree": 0, "too_close_to_tell": 8}, "mean_difference": -0.167, "mean_absolute_difference_as_percent_of_the_mean_size": 1.1, "mean_absolute_difference_in_changes_between_members_as_percent_of_their_mean_size": 22.0}}}]}